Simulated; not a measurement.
{"formula": "KNi3AlSi3O10(OH)2", "space_group": "P1", "property": "effective masses", "method": {"name": "r²SCAN+U without spin–orbit coupling or phonons, as the bare bands' conductivity masses, averaged over each edge's carriers at 300 K", "program": "The DFT code and BoltzTraP2 26.3.1"}, "notes": ["A carrier's mass is the harmonic mean over directions.", "The distance to the next band is the least at one k-point, among the states within 0.1 eV of the edge.", "A density-of-states mass is that of one band with both spins which would hold as many carriers.", "The moments are held in their order, which a real crystal may have lost at 300 K. Another order, even of nearly the same energy, can halve or double a heavy mass.", "Values are capped at 50 mₑ. A heavier mass is only rough, and the interpolation's noise can make it far too light.", "These masses can depend strongly on the U, and with the same U two codes differed by a quarter in one of our tests. Real carriers in such a crystal may hop as small polarons, which are left out.", "Coordinates of k are in the reciprocal axes of the conventional cell.", "The remaining notes are on the crystal's structure and ground state.", "In our tests on oxides of divalent Mn or Ni, the gap in r²SCAN with a U was mostly too narrow, by up to 1.8 eV.", "r²SCAN+U can choose the wrong magnetic order, or give one to a crystal that really has none."], "caution": "Some of these results are doubtful; see the notes after them.", "values": {"electron_mass_mₑ": 0.52, "electron_masses_by_direction_mₑ": {"normal to the ab plane": 0.63, "across that direction": 0.48}, "electron_density_of_states_mass_mₑ": 0.34, "effective_density_of_conduction_states_at_300_K_per_cm3": 5e+18, "conduction_bottom_at": "Γ", "distance_to_the_next_conduction_band_of_its_spin_eV": 0.62, "distance_to_the_conduction_bottom_of_the_other_spin_eV": 0.06, "hole_mass_mₑ": 3.4, "hole_masses_by_direction_mₑ": {"at 10° from a": 2.2, "at 13° from the normal to the ac plane": 2.4, "normal to the ab plane": "over 50"}, "hole_density_of_states_mass_mₑ": 3.7, "effective_density_of_valence_states_at_300_K_per_cm3": 1.8e+20, "valence_top_at": "zone-boundary point k = (0, 0, 0.5)", "distance_to_the_next_valence_band_of_its_spin_eV": 0.0, "distance_to_the_valence_top_of_the_other_spin_eV": 0.8}, "structure": {"cell": {"a": 5.287, "b": 5.288, "c": 10.414, "alpha": 80.18, "beta": 85.44, "gamma": 60.01}, "sites": [["K", "1a", 0.0064, -0.0077, 0.0076], ["Ni", "1a", 0.0013, 0.4936, 0.5286], ["Ni", "1a", 0.3357, 0.8193, 0.5285], ["Ni", "1a", 0.663, 0.1576, 0.5289], ["Al", "1a", 0.3375, 0.3983, 0.7942], ["H", "1a", 0.9878, 0.8944, 0.3297], ["H", "1a", 1.0034, 0.0952, 0.7155], ["Si", "1a", 0.3304, 0.2477, 0.2595], ["Si", "1a", 0.6704, 0.7305, 0.7978], ["Si", "1a", 0.664, 0.5821, 0.2594], ["O", "1a", 0.0017, 0.1257, 0.6219], ["O", "1a", -0.0036, 0.4376, 0.1997], ["O", "1a", 0.3325, 0.1927, 0.415], ["O", "1a", 0.3357, 0.4564, 0.6245], ["O", "1a", 0.4311, 0.6322, 0.8529], ["O", "1a", 0.4942, 0.9357, 0.1993], ["O", "1a", 0.498, 0.4334, 0.2006], ["O", "1a", 0.5921, 0.0312, 0.8527], ["O", "1a", 0.6674, 0.7861, 0.6368], ["O", "1a", 0.6672, 0.5301, 0.4148], ["O", "1a", 0.9911, 0.4711, 0.8523], ["O", "1a", 0.995, 0.8627, 0.4231]], "relaxed_in": "r²SCAN+U (U = 2.4 eV on Ni)", "starting_structure": "a calculated one from the Materials Project"}, "ground_state": {"method": "r²SCAN+U", "program": "dft", "energy_above_hull_meV_per_atom": 0, "magnetic_order": "ferromagnetic", "kind_of_order_is_decided_in_this_method": false}, "notes_on_the_results": {"notes": ["The valence band comes within 0.02 eV of its top at Γ too.", "Holes, whose edge lies at the zone-boundary point k = (0, 0, 0.5): 2.19 mₑ at 10° from a, 2.41 at 13° from the normal to the ac plane and over 1800 normal to the ab plane, with a harmonic mean of 3.44. Their band comes within 0.02 eV of that edge at Γ, where the gap counts as direct. Their density-of-states mass, that of one band with both spins which would hold as many carriers as all their valleys do, is 3.75 mₑ. At the edge's own wavevector, the next band of its spin lies 0.02 eV lower. Among the states within 0.1 eV of the edge, that vertical distance falls to zero. The other spin's edge lies about 0.80 eV lower.", "The remaining notes are on the crystal's structure and ground state.", "The magnetic order is undecided, since the lowest states are too close to rank with confidence."], "on_the_method": {"known_error": "We have no test on magnets or on bands as narrow as its holes', whose masses depend strongly on the functional and the U, and whose real carriers often hop as small polarons."}}, "run_times": {"this_property": ["r²SCAN+U single point with band energies, 6 runs (22 atoms, 168 k-points, spin-polarised): from 30 s (bands at 1 k-point) to 2.8 min (bands at 260 k-points) on 16 vCPUs, summing to 10 min.", "BoltzTraP2, band interpolation and Boltzmann transport (22 atoms, 5 bands, 635 irreducible k-points): 11 s on 4 vCPUs (AMD EPYC).", "Together these used 2.7 vCPU-hours."]}}